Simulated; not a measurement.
{"formula": "La2Ag5Zn3", "space_group": "Ibam", "property": "relaxed structure and formation energy", "method": {"name": "r²SCAN", "program": "dft", "known_error": "On alloys and other crystals with few anions or none in our tests, it missed measured formation enthalpies by 0.05 eV per atom and volumes by 1.5% on average. Its competing phases and elements may have used any of our builds. Put on one zero, their energies agreed within 0.13 meV per atom in nine of ten, but about one magnetic run in fifty ended in another state."}, "notes": ["A learned potential took the relaxation's first steps, and DFT finished it. No distortion of lower symmetry was looked for, except any that an order of spins or orbitals brings, so the crystal may be unstable against one.", "The hull is built from a list of measured and predicted phases of these elements, in the same method. Most of those were relaxed by a learned potential and then loosely by DFT, which in a few left the potential's cell as it was.", "In our tests the cohesive energies of 22 transition metals missed by 0.4 eV per atom on average, and a compound carries its elements' errors in proportion.", "The states at the Fermi level are averaged over about 0.1 eV.", "A label such as Ag1 counts that element's sites, in the structure's order.", "The formation energy is relative to double hcp La, fcc Ag and hcp Zn.", "Our list of phases has no other structure of this formula, so none was compared."], "structure": {"cell": {"a": 10.686, "b": 13.487, "c": 5.8}, "sites": [["La", "8j", 0.215, 0.1452, 0], ["Ag", "4a", 0, 0, 0.25], ["Ag", "8g", 0, 0.2994, 0.25], ["Ag", "8j", 0.1806, 0.4157, 0], ["Zn", "4b", 0.5, 0, 0.25], ["Zn", "8j", 0.0901, 0.8492, 0]], "relaxed_in": "r²SCAN", "before_relaxation": {"source": "a calculated one from the Alexandria database", "space_group": "Ibam", "cell": {"a": 10.744, "b": 13.734, "c": 5.791}, "sites": [["La", "8j", 0.2137, 0.1487, 0], ["Ag", "4a", 0, 0, 0.25], ["Ag", "8g", 0, 0.3026, 0.25], ["Ag", "8j", 0.1863, 0.42, 0], ["Zn", "4b", 0.5, 0, 0.25], ["Zn", "8j", 0.0877, 0.8471, 0]]}}, "values": {"formation_energy_eV_per_atom": -0.243, "energy_above_hull_meV_per_atom": 47, "cohesive_energy_eV_per_atom": 2.91, "band_gap_eV": 0.0, "states_at_fermi_level_per_eV_per_atom": 0.51, "unenhanced_sommerfeld_coefficient_mJ_per_K2_per_mol_of_atoms": 1.21, "density_g_per_cm3": 8.05, "volume_Å3_per_atom": 20.9, "magnetic_order": "none", "dimensions_of_bonding": 3, "is_polar": false, "nearest_neighbours_Å": {"Ag–Zn": 2.61, "La–Zn": 3.19}, "neighbours": {"La": "4 Zn (2 at 3.19, 1 at 3.26 and 1 at 3.45 Å) and 10 Ag at 3.21 to 3.67 Å", "Ag1": "4 Zn at 2.68 Å, 2 Ag at 2.90 Å and 4 La at 3.35 Å", "Ag2": "3 Zn (2 at 2.65 and 1 at 2.71 Å), 4 Ag (2 at 2.88 and 2 at 2.90 Å) and 4 La (2 at 3.42 and 2 at 3.45 Å)", "Ag3": "3 Zn (1 at 2.61 and 2 at 2.67 Å), 2 Ag at 2.88 Å and 4 La (2 at 3.21, 1 at 3.29 and 1 at 3.67 Å)", "Zn1": "6 Ag (4 at 2.67 and 2 at 2.71 Å) and 2 Zn at 2.90 Å", "Zn2": "5 Ag (1 at 2.61, 2 at 2.65 and 2 at 2.68 Å) and 4 La (2 at 3.19, 1 at 3.26 and 1 at 3.45 Å)"}, "lowest_mixture_of_other_formulas": [{"formula": "La14Ag51", "space_group": "P-6", "share_of_atoms": 0.533, "formation_energy_eV_per_atom": -0.253, "structure_is_from": "the Materials Project"}, {"formula": "LaAg2Zn3", "space_group": "P6/mmm", "share_of_atoms": 0.246, "formation_energy_eV_per_atom": -0.294, "structure_is_from": "OQMD"}, {"formula": "LaZn4", "space_group": "Cmcm", "share_of_atoms": 0.221, "formation_energy_eV_per_atom": -0.372, "structure_is_from": "the Materials Project"}], "energy_above_that_mixture_meV_per_atom": 47}, "notes_on_the_results": {"notes": ["No lower state came from starting with parallel or opposed spins."]}, "run_times": {"relaxation_and_ground_state": ["The learned potential PET-MAD, first guess at the structure, which DFT may not use (20 atoms): 9 s on 4 vCPUs (AMD EPYC).", "r²SCAN single point, 2 runs (20 atoms): 33 s (80 k-points, light settings) and 54 s (24 k-points, spin-polarised) on 4 vCPUs (Intel Xeon).", "r²SCAN single point, 9 runs: from 16 s (20 atoms, 80 k-points, spin-polarised, light settings) to 36 s (20 atoms, 288 k-points) on 16 vCPUs, summing to 4.1 min.", "r²SCAN relaxation (20 atoms, 135 k-points, 6 steps): 20 s on 16 vCPUs (AMD EPYC).", "r²SCAN single point with band energies (20 atoms, 135 k-points, bands at 116 k-points): 53 s on 16 vCPUs (Intel Xeon).", "Together these used 91 vCPU-minutes."]}}